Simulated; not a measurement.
{"material": "Mo(110) on MoO₂(100) (tugarinovite structure)", "family": "metal films on metallic oxides", "design": {"metal": "Mo(110)", "substrate": "MoO2(100)"}, "interface": "Mo(110) on MoO₂(100) (tugarinovite structure)", "metal_structure": "bcc", "model": "A clean film on a clean face, at 0 K. It is strained to a common cell with at least six of its atoms to a layer, and never to a smaller one or a multiple of that, even where the two lattices match, so it usually meets the face at many different sites. The work of adhesion is the work to part them, or twice the metal's surface energy if that is less. The contact angle follows from it by the Young–Dupré equation.", "method": "r²SCAN+rVV10 with PAW at 450 eV, in the DFT code. The learned potential PET-MAD searched for the face's reconstruction and the film's placing, and DFT relaxed the lowest that it found, with the ceramic's lower half held and the film's outer layers rigid. There is no dipole correction. Each material's crystal and surface energy, and an insulator's band edges, were calculated once beforehand, and aren't among this design's timed runs.", "check_against_measurements": {"summary": "No measurement of wetting was found for these crystals, so the values are unchecked. On insulating oxides and halides, the same method's changes were 0.73 J/m² off, against 0.84 for predicting none.", "properties": {}}, "known_limit": "There is no Hubbard U, and no spin unless the metal is a magnet, so the oxide's metal ions at the cut face may be poorly described.", "work_of_adhesion_J_per_m2": 2.74, "work_to_part_J_per_m2": 2.74, "work_to_part_before_sides_relax_J_per_m2": 4.31, "work_to_part_by_PET_MAD_J_per_m2": 2.12, "given_back_as_sides_relax_J_per_m2": {"film": 0.13, "ceramic": 1.45}, "contact_angle_degrees": 101, "metal_surface_energy_J_per_m2": 3.37, "ceramic_surface_energy_mean_of_both_faces_J_per_m2": 1.7, "first_layer_above_highest_ceramic_atom_angstrom": 1.51, "first_layer_to_nearest_ceramic_atom": {"Mo–O": {"least_angstrom": 2.13, "mean_angstrom": 2.18, "film_atoms": 12, "film_atoms_near_the_least": 12, "near_means_within_angstrom": 0.35}, "Mo–Mo": {"least_angstrom": 2.66, "mean_angstrom": 2.97, "film_atoms": 12, "film_atoms_near_the_least": 6, "near_means_within_angstrom": 0.35}}, "in_the_top_angstrom_of_a_cell_of_the_bare_face": "2 O and 2 Mo", "area_angstrom2": 82.1, "film_principal_strains": [0.0331, -0.0525], "angle_as_laid_between_film_shortest_in_plane_bond_and_face_shortest_repeat_degrees": 21.1, "k_mesh": [5, 2, 1], "crystals": ["MoO₂ is indexed in P21/c, with a = 5.522 Å, b = 4.864 Å, c = 5.625 Å, β = 120.2°, as DFT relaxed it. It started from the Materials Project's entry mp-559140, which PET-MAD relaxed first."], "structure_relaxed_by_PET_MAD": {"cell_angstrom": [[0.0, 5.625, 0.0], [-14.591, 0.0, 0.0], [0.0, 0.0, 27.976]], "elements": ["O", "O", "O", "O", "O", "O", "Mo", "Mo", "Mo", "Mo", "Mo", "Mo", "O", "O", "O", "O", "O", "O", "O", "O", "O", "O", "O", "O", "Mo", "Mo", "Mo", "Mo", "Mo", "Mo", "O", "O", "O", "O", "O", "O", "O", "O", "O", "O", "O", "O", "Mo", "Mo", "Mo", "Mo", "Mo", "Mo", "O", "O", "O", "O", "O", "O", "O", "O", "O", "O", "O", "O", "Mo", "Mo", "Mo", "Mo", "Mo", "Mo", "O", "O", "O", "O", "O", "O", "Mo", "Mo", "Mo", "Mo", "Mo", "Mo", "Mo", "Mo", "Mo", "Mo", "Mo", "Mo", "Mo", "Mo", "Mo", "Mo", "Mo", "Mo", "Mo", "Mo", "Mo", "Mo", "Mo", "Mo", "Mo", "Mo", "Mo", "Mo", "Mo", "Mo", "Mo", "Mo", "Mo", "Mo", "Mo", "Mo", "Mo", "Mo", "Mo", "Mo", "Mo", "Mo", "Mo", "Mo", "Mo", "Mo", "Mo", "Mo"], "positions_angstrom": [[-8.379, 2.103, 5.5], [-3.515, 2.103, 5.5], [-13.243, 2.103, 5.5], [-8.644, 4.915, 5.5], [-3.781, 4.915, 5.5], [-13.508, 4.915, 5.5], [-7.446, 3.724, 6.249], [-2.582, 3.724, 6.249], [-12.31, 3.724, 6.249], [-9.577, 0.911, 6.249], [-4.713, 0.911, 6.249], [-14.44, 0.911, 6.249], [-5.938, 2.448, 6.699], [-1.074, 2.448, 6.699], [-10.801, 2.448, 6.699], [-6.222, 5.261, 6.699], [-1.358, 5.261, 6.699], [-11.085, 5.261, 6.699], [-8.358, 3.286, 7.858], [-3.494, 3.286, 7.858], [-13.221, 3.286, 7.858], [-8.666, 0.473, 7.859], [-3.802, 0.473, 7.859], [-13.53, 0.473, 7.859], [-7.222, 4.856, 8.401], [-2.358, 4.856, 8.401], [-12.085, 4.856, 8.401], [-4.938, 2.043, 8.402], [-0.074, 2.043, 8.402], [-9.802, 2.043, 8.402], [-5.816, 3.716, 9.159], [-0.953, 3.716, 9.159], [-10.68, 3.716, 9.159], [-6.343, 0.904, 9.159], [-1.479, 0.904, 9.159], [-11.207, 0.904, 9.159], [-8.274, 4.921, 10.206], [-3.41, 4.918, 10.18], [-13.137, 4.894, 10.187], [-8.752, 2.098, 10.202], [-3.889, 2.098, 10.185], [-13.62, 2.098, 10.176], [-7.352, 0.963, 11.021], [-2.45, 0.946, 10.97], [-12.203, 0.92, 10.948], [-9.681, 3.77, 10.998], [-4.824, 3.74, 10.963], [-14.563, 3.762, 10.978], [-6.01, 5.266, 11.605], [-1.15, 5.249, 11.596], [-10.871, 5.243, 11.647], [-6.157, 2.439, 11.666], [-1.29, 2.456, 11.593], [-11.025, 2.437, 11.603], [-8.463, 0.62, 12.67], [-3.587, 0.665, 12.591], [-13.355, 0.598, 12.56], [-8.567, 3.434, 12.624], [-3.667, 3.465, 12.605], [-13.441, 3.422, 12.611], [-7.321, 2.144, 13.283], [-2.419, 2.124, 13.212], [-12.229, 2.077, 13.12], [-4.798, 4.961, 13.114], [0.012, 4.934, 13.233], [-9.723, 4.908, 13.249], [-5.81, 0.852, 14.27], [-1.152, 0.765, 14.099], [-11.116, 0.59, 14.266], [-5.959, 3.626, 14.261], [-1.287, 3.567, 14.153], [-11.162, 3.463, 14.271], [-12.146, 7.709, 15.802], [-9.674, 8.848, 15.768], [-12.187, 4.889, 15.639], [-9.677, 6.036, 15.87], [-7.322, 6.709, 15.82], [-4.831, 7.826, 15.644], [-2.495, 8.765, 15.861], [-7.352, 9.561, 15.812], [-4.881, 4.998, 15.797], [-2.486, 5.965, 15.745], [-14.517, 6.792, 15.79], [-14.55, 9.576, 15.819], [-13.364, 8.689, 18.003], [-10.942, 9.655, 17.962], [-13.37, 5.863, 17.989], [-10.943, 6.827, 18.009], [-8.511, 7.781, 18.033], [-6.078, 8.696, 17.967], [-3.652, 9.663, 18.004], [-8.509, 4.954, 18.042], [-6.072, 5.903, 18.019], [-3.654, 6.847, 17.987], [-1.22, 7.754, 17.973], [-1.205, 4.971, 17.967], [-12.158, 7.766, 20.254], [-9.726, 8.704, 20.254], [-12.158, 4.954, 20.254], [-9.726, 5.891, 20.254], [-7.295, 6.829, 20.254], [-4.863, 7.766, 20.254], [-2.431, 8.704, 20.254], [-7.295, 9.642, 20.254], [-4.863, 4.954, 20.254], [-2.431, 5.891, 20.254], [-14.59, 6.829, 20.254], [-14.59, 9.642, 20.254], [-13.374, 8.704, 22.476], [-10.942, 9.642, 22.476], [-13.374, 5.891, 22.476], [-10.942, 6.829, 22.476], [-8.51, 7.766, 22.476], [-6.079, 8.704, 22.476], [-3.647, 9.642, 22.476], [-8.51, 4.954, 22.476], [-6.079, 5.891, 22.476], [-3.647, 6.829, 22.476], [-1.215, 7.766, 22.476], [-1.215, 4.954, 22.476]]}, "structure_relaxed_by_DFT": {"cell_angstrom": [[0.0, 5.625, 0.0], [-14.591, 0.0, 0.0], [0.0, 0.0, 27.976]], "elements": ["O", "O", "O", "O", "O", "O", "Mo", "Mo", "Mo", "Mo", "Mo", "Mo", "O", "O", "O", "O", "O", "O", "O", "O", "O", "O", "O", "O", "Mo", "Mo", "Mo", "Mo", "Mo", "Mo", "O", "O", "O", "O", "O", "O", "O", "O", "O", "O", "O", "O", "Mo", "Mo", "Mo", "Mo", "Mo", "Mo", "O", "O", "O", "O", "O", "O", "O", "O", "O", "O", "O", "O", "Mo", "Mo", "Mo", "Mo", "Mo", "Mo", "O", "O", "O", "O", "O", "O", "Mo", "Mo", "Mo", "Mo", "Mo", "Mo", "Mo", "Mo", "Mo", "Mo", "Mo", "Mo", "Mo", "Mo", "Mo", "Mo", "Mo", "Mo", "Mo", "Mo", "Mo", "Mo", "Mo", "Mo", "Mo", "Mo", "Mo", "Mo", "Mo", "Mo", "Mo", "Mo", "Mo", "Mo", "Mo", "Mo", "Mo", "Mo", "Mo", "Mo", "Mo", "Mo", "Mo", "Mo", "Mo", "Mo", "Mo", "Mo"], "positions_angstrom": [[-8.379, 2.103, 5.5], [-3.515, 2.103, 5.5], [-13.243, 2.103, 5.5], [-8.644, 4.915, 5.5], [-3.781, 4.915, 5.5], [-13.508, 4.915, 5.5], [-7.446, 3.724, 6.249], [-2.582, 3.724, 6.249], [-12.31, 3.724, 6.249], [-9.577, 0.911, 6.249], [-4.713, 0.911, 6.249], [-14.44, 0.911, 6.249], [-5.938, 2.448, 6.699], [-1.074, 2.448, 6.699], [-10.801, 2.448, 6.699], [-6.222, 5.261, 6.699], [-1.358, 5.261, 6.699], [-11.085, 5.261, 6.699], [-8.358, 3.286, 7.858], [-3.494, 3.286, 7.858], [-13.221, 3.286, 7.858], [-8.666, 0.473, 7.859], [-3.802, 0.473, 7.859], [-13.53, 0.473, 7.859], [-7.222, 4.856, 8.401], [-2.358, 4.856, 8.401], [-12.085, 4.856, 8.401], [-4.938, 2.043, 8.402], [-0.074, 2.043, 8.402], [-9.802, 2.043, 8.402], [-5.816, 3.716, 9.159], [-0.953, 3.716, 9.159], [-10.68, 3.716, 9.159], [-6.343, 0.904, 9.159], [-1.479, 0.904, 9.159], [-11.207, 0.904, 9.159], [-8.268, 4.922, 10.216], [-3.412, 4.924, 10.178], [-13.13, 4.893, 10.183], [-8.758, 2.102, 10.211], [-3.89, 2.098, 10.188], [-13.614, 2.093, 10.18], [-7.345, 0.958, 11.012], [-2.453, 0.951, 10.96], [-12.194, 0.916, 10.952], [-9.684, 3.765, 11.0], [-4.821, 3.745, 10.961], [-14.558, 3.75, 10.961], [-5.989, 5.28, 11.599], [-1.142, 5.245, 11.554], [-10.848, 5.251, 11.63], [-6.176, 2.448, 11.641], [-1.295, 2.44, 11.576], [-11.035, 2.444, 11.601], [-8.453, 0.609, 12.651], [-3.565, 0.621, 12.558], [-13.366, 0.569, 12.517], [-8.576, 3.406, 12.612], [-3.659, 3.422, 12.54], [-13.448, 3.387, 12.564], [-7.324, 2.128, 13.262], [-2.421, 2.102, 13.2], [-12.261, 2.056, 13.107], [-4.767, 4.938, 13.098], [0.001, 4.904, 13.171], [-9.692, 4.893, 13.244], [-5.838, 0.835, 14.192], [-1.161, 0.715, 14.03], [-11.151, 0.531, 14.22], [-5.919, 3.615, 14.232], [-1.252, 3.544, 14.075], [-11.16, 3.411, 14.237], [-12.129, 7.679, 15.768], [-9.692, 8.79, 15.759], [-12.19, 4.837, 15.605], [-9.708, 5.988, 15.811], [-7.316, 6.662, 15.778], [-4.853, 7.813, 15.59], [-2.492, 8.722, 15.784], [-7.352, 9.501, 15.784], [-4.918, 4.956, 15.779], [-2.479, 5.904, 15.726], [-14.551, 6.786, 15.742], [-14.562, 9.549, 15.789], [-13.373, 8.657, 17.964], [-10.955, 9.63, 17.926], [-13.378, 5.843, 17.945], [-10.944, 6.793, 17.986], [-8.52, 7.743, 17.99], [-6.079, 8.636, 17.928], [-3.653, 9.614, 17.953], [-8.51, 4.909, 17.992], [-6.081, 5.858, 17.987], [-3.655, 6.804, 17.942], [-1.223, 7.715, 17.95], [-1.214, 4.929, 17.943], [-12.162, 7.732, 20.203], [-9.73, 8.669, 20.203], [-12.162, 4.919, 20.203], [-9.73, 5.856, 20.203], [-7.298, 6.794, 20.203], [-4.866, 7.732, 20.203], [-2.434, 8.669, 20.203], [-7.298, 9.607, 20.203], [-4.866, 4.919, 20.203], [-2.434, 5.856, 20.203], [-14.594, 6.794, 20.203], [-14.594, 9.607, 20.203], [-13.378, 8.669, 22.425], [-10.946, 9.607, 22.425], [-13.378, 5.856, 22.425], [-10.946, 6.794, 22.425], [-8.514, 7.732, 22.425], [-6.082, 8.669, 22.425], [-3.65, 9.607, 22.425], [-8.514, 4.919, 22.425], [-6.082, 5.856, 22.425], [-3.65, 6.794, 22.425], [-1.218, 7.732, 22.425], [-1.218, 4.919, 22.425]]}, "notes_on_the_results": {"warnings": ["The ceramic's top, from which the height is taken, is at its highest O, and 0.36 Å above the bare face's. Of the atoms in its outer 1 Å, 6 of 6 O have risen by 0.16 to 0.36 Å and 2 of 6 Mo have risen by 0.12 to 0.14 Å. The rest have kept their heights within 0.1 Å."]}, "run_times": ["search of a film's placings with PET-MAD (120 atoms): 82 s on 16 vCPUs (AMD EPYC).", "r²SCAN+rVV10 relaxation of a slab, 5 runs (48 to 120 atoms): 32 to 422 s each on 16 vCPUs (AMD EPYC, Intel Xeon)."]}